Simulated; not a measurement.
{"formula": "TaNbC2", "space_group": "R-3m", "property": "plasma frequency and Fermi velocity", "method": {"name": "r²SCAN", "program": "The DFT code and BoltzTraP2 26.3.1", "known_error": "In our tests on 28 metals, its plasma frequencies missed the measured ones by 13% in the median and were mostly too high, most of all in the magnets Fe and FeSn, at 1.7 and 2.6 times the measured."}, "notes": ["BoltzTraP2 interpolated the bands from 512 irreducible k-points. The sums over the Fermi surface are at 300 K, without spin–orbit coupling. The plasma frequency is Drude's, unscreened. All electrons are taken to have one mean free path λ, which isn't calculated. Correlations that make electrons heavier are left out."], "values": {"plasma_frequency_eV": 7.11, "rms_fermi_velocity_1e5_m_per_s": 8.14, "resistivity_times_mean_free_path_1e-16_ohm_m2": 8.22, "lowest_plasma_frequency_eV": 6.63, "highest_plasma_frequency_eV": 7.34, "resistivity_times_mean_free_path_along_best_axis_1e-16_ohm_m2": 7.87, "resistivity_times_mean_free_path_along_worst_axis_1e-16_ohm_m2": 9.01}, "structure": {"cell": {"a": 3.162, "c": 15.501}, "sites": [["Ta", "3a", 0, 0, 0], ["Nb", "3b", 0, 0, 0.5], ["C", "6c", 0, 0, 0.2516]], "relaxed_in": "r²SCAN", "starting_structure": "a calculated one from the Materials Project"}, "ground_state": {"method": "r²SCAN", "program": "dft", "energy_above_hull_meV_per_atom": 18, "magnetic_order": "none"}, "notes_on_the_results": {"notes": ["The plasma frequency is 7.34 eV in the ab plane and 6.63 along c, with a root mean square of 7.11.", "The resistivity times λ is 7.87 × 10⁻¹⁶ Ω m² in the ab plane and 9.01 along c, with a harmonic mean of 8.22.", "The remaining notes are on the crystal's structure and ground state.", "The crystal lies 18 meV per atom above another structure of this formula, one from our own calculations in space group P6_3/mmc."]}, "run_times": {"this_property": ["r²SCAN single point with band energies, 3 runs (4 atoms, 1,323 k-points): from 9 s (bands at 169 k-points) to 13 s (bands at 512 k-points) on 4 vCPUs (AMD EPYC), summing to 32 s.", "BoltzTraP2, band interpolation and Boltzmann transport, 2 runs (4 atoms, 5 bands): 11 s (169 irreducible k-points) and 13 s (512 irreducible k-points) on 4 vCPUs (Intel Xeon).", "Together these used 3.7 vCPU-minutes."]}}